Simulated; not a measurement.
{"formula": "Cr2IrB2", "space_group": "Pnnm", "property": "surface energy and work function", "of": {"face": "(2 2 1)", "termination": "Cr2B2, with Ir at 0.26 Å beneath it as cut"}, "method": {"name": "r²SCAN on a slab", "program": "dft", "known_error": "In our r²SCAN tests on four faces of Fe and Ni, work functions were 0.25 to 1.0 eV too low, and Fe's mean surface energy matched measurement; other magnets' are untested."}, "notes": ["The slab was started in the crystal's magnetic order, and no other was tried at the face.", "The surface stress is rough: in our test on one face of a metal, it went from 0.8 to 1.9 N/m with the mesh and the thickness.", "The moments are sizes, for each element's outermost atoms, however deep those lie. Each is within a sphere whose radius is about 0.4 of its atom's shortest bond, so a change in that bond at the face changes the value by that alone.", "The cut breaks 24.7 Cr–B (2.25 to 2.47 Å), 16.5 Cr–Ir (2.65 to 2.74 Å), 11.3 Cr–Cr (2.59 to 2.87 Å), 6.2 Ir–B (2.12 to 2.25 Å), 1.0 B–B (1.81 Å) and 1.0 Ir–Ir (2.64 Å) bonds per nm², for the two new faces together.", "The slab is bare and stoichiometric. A learned potential (PET-OMat) chose its cut and starting positions, from which r²SCAN relaxed it. A reconstruction may have been missed, and no other thickness was tried.", "The values leave out spin–orbit coupling.", "The remaining notes are on the crystal's structure and ground state.", "r²SCAN puts the magnetic metals Cr, Fe and Co too low in energy beside many of their compounds, so one that has been made can seem unstable, most of all where that element is among its competing phases.", "r²SCAN can give a metal moments that are too large, or that the real one lacks, and can choose the wrong order."], "values": {"surface_energy_J_per_m2": 2.47, "work_function_eV": 4.75, "tensile_surface_stress_averaged_over_directions_N_per_m": 2.3, "outer_atoms_move_out_from_slab_middle_A": {"Cr": {"least": -0.07, "greatest": 0.09}, "B": -0.11}, "moment_within_spheres_of_topmost_atoms_μB": {"Cr": 2.81}, "their_moment_within_spheres_in_the_crystal_μB": {"Cr": {"least": 1.75, "greatest": 2.4}}}, "structure": {"cell": {"a": 6.987, "b": 9.013, "c": 3.237}, "sites": [["Cr", "4g", 0.0759, 0.1308, 0], ["Cr", "4g", 0.3104, 0.87, 0], ["Ir", "4g", 0.1257, 0.6096, 0], ["B", "4g", 0.3797, 0.2618, 0], ["B", "4g", 0.3824, 0.4586, 0]], "relaxed_in": "r²SCAN", "starting_structure": "a calculated one from the Materials Project", "slab": {"atoms": 120, "thickness_A": 12.6, "surface_cell": {"a": 9.52, "b": 11.1, "gamma": 66.6}}}, "ground_state": {"method": "r²SCAN", "program": "dft", "energy_above_hull_meV_per_atom": 20, "magnetic_order": "antiferromagnetic"}, "notes_on_the_results": {"notes": ["The remaining notes are on the crystal's structure and ground state.", "Another structure of this formula, one from the Materials Project in space group Cmcm, lies 18 meV per atom below the crystal."]}, "run_times": {"this_property": ["The learned potential PET-OMat, first guess at the structure, which DFT may not use (20 atoms): 11 s on 4 vCPUs (AMD EPYC).", "The learned potential PET-OMat, screening and relaxations of candidate slabs, 4 runs: from 65 s (at most 96 atoms, 1 face) to 3.1 min (at most 96 atoms, 9 faces) on 16 vCPUs (AMD EPYC), summing to 8.0 min.", "r²SCAN relaxation in a fixed cell, 4 runs (spin-polarised, cell with vacuum): from 2.0 min (40 atoms, 48 k-points, 6 steps) to 14 min (120 atoms, 16 k-points, 7 steps) on 16 vCPUs (AMD EPYC), summing to 21 min.", "r²SCAN single point, 7 runs (spin-polarised): from 74 s (20 atoms, 1,020 k-points) to 13 min (120 atoms, 30 k-points, cell with vacuum) on 16 vCPUs (AMD EPYC), summing to 26 min.", "Together these used 15 vCPU-hours.", "These runs were for 4 cuts of its faces together."]}}